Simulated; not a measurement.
{"material": "amorphous Y₂O₃", "defect": "electrons trapped by the film itself, singly and as a closed-shell pair", "method": "These results are calculated by density functional theory, in the hybrid HSE06 unless a key names another functional. The film is modelled by 6 periodic cells, with no surface, which were chosen from 12 for a low energy and a wide gap. First the learned potential PET-MAD-S 1.6 quenched them from the melt at about 600 K/ps, with springs to keep hot anions from pairing. r²SCAN then aged each by keeping whichever of over 100 local disturbances lowered it, and r²SCAN+rVV10 relaxed it to zero stress. Plain r²SCAN then relaxed its atoms once more. Each site is one cell, with the deepest trap that was found in it at each charge. A pair can lie elsewhere than a single carrier, or switch several bonds, so U needn't be one trap's. Our plane-wave PAW DFT code relaxed each charge at fixed volume and spin, first in r²SCAN (500 eV) from distorted starts and from the neighbouring charges' structures, and then in HSE06 (450 eV) from the best of those, at the k-point (¼, ¼, ¼), with Γ too for the band edges. Spin–orbit coupling and zero-point motion are left out. Charged cells have Kumagai and Oba's correction, and vertical levels that of Gake et al., both in our own code, with the film's dielectric constants from perturbation theory in r²SCAN, at Γ in one to three of its cells.", "known_error": "In our tests, mostly on vacancies, H and main-group guests in oxides and nitrides, a site's thermodynamic level in HSE06 moved by 0.05 eV in VASP at the same structures (root mean square), by 0.2 in a cell four times as large, and by 0.2 with 60% more starts, which moved a mean of six sites by 0.1. Most hardly moved, and a few by 1 eV or more. Those starts moved HSE06's vertical levels by 0.4 eV, and formation energies in both HSE06 and r²SCAN by 0.2, apart from two sites in Si₃N₄. Where we compared them, HSE06's gaps of such cells lay from about 1.5 eV under measured ones (SiO₂ and AlN) to about 1 over (Nb₂O₅), so whether a level near an edge is in a real film's gap isn't settled.", "check_against_measurements": "In HSE06, eleven vertical levels in amorphous oxides were 0.9 eV from measured absorption, photoemission and detrapping energies (root mean square), which misses our bar of 0.6, though an absorption also has the attraction that these leave out. The error in a change was 1.2 eV, against 2.1 for predicting none. HSE06's thermodynamic levels in two silicate glasses failed against redox potentials in melts: under 80% of pairs were in order, and changes were worse than predicting none. A melt compensates each charge and these cells don't, and the errors follow the defect's charge, by about 1 eV for each unit.", "definitions": "A level is the Fermi level at which two relaxed charges are equal in energy, whatever barrier lies between them. A vertical level keeps the atoms of its first charge, and has no attraction between electron and hole. Each method's edges are its own highest filled and lowest empty levels of the same cell with nothing added. They can be tail states, and they and the film's own traps can lie on the miscoordinated atoms that a fast quench leaves. U is the level at which a charge gains an electron less that at which it loses one. A carrier counts as spread if under about half of it lies in a sphere of 15 atoms' volume. So small a cell can't hold a shallow, hydrogen-like state. A state with no unpaired electron is spin-restricted. Each method has its own state of each charge, which is the lowest that it found, except that one with a spread carrier has to be 0.7 eV lower to count. Charges that weren't tried can be lower, as the film itself can trap further carriers. A bond is any contact within 0.45 Å of the covalent radii's sum that no third atom bridges at over 80°. An atom's spin or share is that in its Voronoi cell.", "charges_tried": ["0", "−1", "−2"], "site": "2 of 6", "the_host_cells_atoms_by_number_of_bonds_in_r2scan": {"O": {"3": 4, "4": 47, "5": 11, "6": 1}, "Y": {"5": 3, "6": 27, "7": 12}}, "structure_before_relaxing_made_from_the_r2scan_host": {"lattice_angstrom": [[11.455, 0.092, 0.089], [0.092, 11.572, -0.126], [0.09, -0.124, 11.455]], "positions_angstrom": {"O1": [4.15, 7.59, 1.45], "O2": [3.32, 0.15, 6.39], "O3": [8.5, 4.75, 6.51], "O4": [3.83, 10.41, 1.2], "O5": [8.92, -0.12, 9.25], "O6": [6.04, 8.79, 7.03], "O7": [9.26, 0.54, 0.74], "O8": [3.21, 8.21, 4.24], "O9": [7.37, 13.41, 3.68], "O10": [1.26, 9.61, 11.35], "O11": [6.5, 11.57, 6.21], "O12": [5.16, 11.05, 3.72], "O13": [8.3, 5.73, 9.24], "O14": [3.01, 2.7, 5.67], "O15": [9.29, 10.28, 6.3], "O16": [1.17, 6.9, 1.52], "O17": [6.45, 7.54, 3.89], "O18": [9.6, 9.3, 11.13], "O19": [0.4, 8.62, 5.49], "O20": [8.01, 2.88, 9.54], "O21": [9.29, 7.41, 6.0], "O22": [3.98, 9.68, 9.86], "O23": [5.86, 2.96, 6.08], "O24": [5.26, 3.22, 8.71], "O25": [3.63, 4.9, 2.21], "O26": [6.92, 2.19, 1.05], "O27": [11.32, 3.53, 6.54], "O28": [2.97, 9.13, 7.36], "O29": [8.6, 8.38, 8.49], "O30": [8.04, 9.95, 3.77], "O31": [5.69, 5.8, 7.68], "O32": [11.65, 6.33, 7.05], "O33": [6.07, 7.44, 9.97], "O34": [3.59, 5.32, 4.93], "O35": [9.76, 6.69, 3.42], "O36": [2.46, 3.6, 8.33], "O37": [0.7, 0.8, 0.2], "O38": [7.3, 8.3, 1.05], "O39": [4.67, 4.47, 11.12], "O40": [4.44, 2.32, 3.11], "O41": [-0.59, 4.27, 9.55], "O42": [10.25, 3.59, 0.99], "O43": [6.17, 0.18, 9.04], "O44": [7.22, 5.12, 11.94], "O45": [0.8, 5.19, 4.1], "O46": [1.7, 10.59, 3.31], "O47": [2.89, 6.92, 9.91], "O48": [2.9, 0.8, 9.14], "O49": [0.15, 7.43, 9.55], "O50": [6.61, 10.89, 0.46], "O51": [6.46, 4.93, 3.2], "O52": [9.55, 3.8, 3.85], "O53": [9.9, 0.8, 3.59], "O54": [0.5, 0.48, 5.97], "O55": [8.9, 1.73, 6.65], "O56": [0.16, 10.06, 8.44], "O57": [1.88, 4.11, 11.0], "O58": [9.65, 6.49, 0.62], "O59": [10.59, 9.57, 2.28], "O60": [4.03, 1.57, 0.29], "O61": [0.95, 2.18, 3.07], "O62": [2.92, 6.2, 7.37], "O63": [-0.2, 1.56, 8.88], "Y64": [9.75, 3.48, 7.99], "Y65": [6.03, 9.42, 4.78], "Y66": [4.6, 6.49, 3.45], "Y67": [7.4, 3.78, 4.8], "Y68": [0.33, 2.67, 10.79], "Y69": [7.76, 6.56, 2.3], "Y70": [6.23, 4.97, 9.73], "Y71": [1.9, -1.37, 5.56], "Y72": [1.86, 8.81, 9.34], "Y73": [5.47, 3.79, 1.54], "Y74": [1.27, 5.49, 8.82], "Y75": [7.63, 10.21, 7.83], "Y76": [5.14, 0.53, 1.92], "Y77": [10.67, 8.26, 7.6], "Y78": [8.28, 7.58, 10.51], "Y79": [7.5, 0.82, 10.76], "Y80": [4.35, 10.89, 8.0], "Y81": [6.79, 1.95, 7.79], "Y82": [10.51, 11.75, 7.42], "Y83": [4.1, 4.32, 6.89], "Y84": [-0.35, 5.28, 2.22], "Y85": [9.95, 8.81, 4.38], "Y86": [8.99, 4.65, -0.48], "Y87": [1.83, 1.78, 7.3], "Y88": [1.93, 6.74, 5.53], "Y89": [11.24, 8.05, 11.92], "Y90": [11.06, 2.31, 4.8], "Y91": [4.47, 7.55, 8.27], "Y92": [2.95, 5.94, 0.39], "Y93": [11.67, 0.2, 2.39], "Y94": [2.51, 8.91, 2.22], "Y95": [10.78, 11.05, 10.46], "Y96": [3.64, 2.83, 10.08], "Y97": [8.29, 11.86, 4.87], "Y98": [7.64, 6.74, 7.28], "Y99": [2.63, 3.6, 3.69], "Y100": [5.28, 8.99, 0.15], "Y101": [8.83, 2.24, 2.2], "Y102": [10.34, 5.51, 5.44], "Y103": [4.73, 1.3, 5.06], "Y104": [2.81, -0.21, 11.18], "Y105": [8.48, 10.14, 1.53]}}, "gap_in_hse06_ev": 5.22, "gap_in_r2scan_ev": 4.22, "levels": [{"charges": "0/−1", "above_valence_edge_in_hse06_ev": 4.78, "below_conduction_edge_in_hse06_ev": 0.44, "above_valence_edge_in_r2scan_ev": 4.03}, {"charges": "−1/−2", "above_valence_edge_in_hse06_ev": 5.16, "below_conduction_edge_in_hse06_ev": 0.06, "above_valence_edge_in_r2scan_ev": 4.47}, {"charges": "0/−2", "above_valence_edge_in_hse06_ev": 4.97, "below_conduction_edge_in_hse06_ev": 0.25, "above_valence_edge_in_r2scan_ev": 4.25}], "vertical_levels": [{"from_charge": "−1", "to_charge": "0", "above_valence_edge_in_hse06_ev": 3.57, "below_conduction_edge_in_hse06_ev": 1.65}, {"from_charge": "−2", "to_charge": "−1", "above_valence_edge_in_hse06_ev": 4.14, "below_conduction_edge_in_hse06_ev": 1.08}], "u_by_charge_in_hse06_ev": {"−1": 0.38}, "gained_by_the_glass_itself_in_r2scan_ev": 0.02, "states_in_hse06": [{"charge": "0", "unpaired_electrons": 0, "lowest_of_the_charges_tried_at_fermi_levels": "below 4.78 eV", "unpaired_electrons_tried_in_either_method": [0], "starts": {"HSE06": 1, "r²SCAN": 5}, "largest_force_ev_per_angstrom": 0.026, "relaxed_positions_of_atoms_that_moved_over_0.15_angstrom": {"O6": [5.96, 8.94, 7.06], "O20": [8.13, 2.75, 9.44], "O26": [7.33, 2.67, 0.77], "O44": [7.16, 5.38, 11.85], "O50": [6.59, 11.03, 0.58], "Y70": [6.1, 5.16, 9.77], "Y76": [4.98, 0.42, 1.98], "Y86": [8.81, 4.47, -0.43]}}, {"charge": "−1", "unpaired_electrons": 1, "carriers": "bound", "lowest_of_the_charges_tried_at_fermi_levels": "above 4.78 eV and below 5.16 eV", "correction_included_in_hse06_ev": 0.09, "atoms_with_most_spin": [{"atom": "Y78", "spin": 0.21, "bonds": "O at 2.18, O at 2.25, O at 2.25, O at 2.26, O at 2.33, O at 2.69 Å"}, {"atom": "Y75", "spin": 0.21, "bonds": "O at 2.18, O at 2.27, O at 2.28, O at 2.35, O at 2.37, O at 2.43 Å"}, {"atom": "Y100", "spin": 0.12, "bonds": "O at 2.28, O at 2.29, O at 2.30, O at 2.33, O at 2.36, O at 2.36 Å"}], "other_minima": [{"uncorrected_energy_over_this_in_hse06_ev": 0.14, "unpaired_electrons": 1}, {"uncorrected_energy_over_this_in_hse06_ev": 0.29, "unpaired_electrons": 1}], "unpaired_electrons_tried_in_either_method": [1], "starts": {"HSE06": 6, "r²SCAN": 23}, "largest_force_ev_per_angstrom": 0.038, "relaxed_positions_of_atoms_that_moved_over_0.15_angstrom": {"O33": [5.89, 7.28, 10.05], "O50": [6.57, 10.95, 0.64], "Y78": [8.14, 7.72, 10.44]}}, {"charge": "−2", "unpaired_electrons": 0, "carriers": "bound", "lowest_of_the_charges_tried_at_fermi_levels": "above 5.16 eV", "correction_included_in_hse06_ev": 0.34, "trapped_pairs": [{"what": "a pair of electrons", "mainly_on": [{"atom": "Y75", "share": 0.18, "bonds": "O at 2.17, O at 2.29, O at 2.29, O at 2.37, O at 2.45, O at 2.50 Å"}, {"atom": "Y78", "share": 0.18, "bonds": "O at 2.18, O at 2.24, O at 2.24, O at 2.25, O at 2.34, O at 2.99 Å"}, {"atom": "Y100", "share": 0.11, "bonds": "O at 2.30, O at 2.31, O at 2.32, O at 2.32, O at 2.35, O at 2.39 Å"}]}], "unpaired_electrons_tried_in_either_method": [0], "starts": {"HSE06": 1, "r²SCAN": 18}, "largest_force_ev_per_angstrom": 0.026, "relaxed_positions_of_atoms_that_moved_over_0.15_angstrom": {"O6": [6.15, 8.65, 6.9], "O7": [9.12, 0.45, 0.74], "O12": [5.02, 11.04, 3.83], "O13": [8.22, 5.93, 9.26], "O20": [8.05, 3.11, 9.39], "O22": [3.8, 9.78, 9.97], "O29": [8.64, 8.41, 8.35], "O33": [5.79, 7.21, 10.12], "O37": [0.53, 0.82, 0.22], "O43": [6.02, 0.44, 9.0], "O48": [2.78, 0.85, 9.22], "O50": [6.49, 10.89, 0.82], "Y76": [4.95, 0.51, 2.03], "Y78": [8.02, 7.87, 10.36], "Y79": [7.29, 0.5, 10.83], "Y80": [4.28, 10.97, 8.16], "Y86": [9.03, 4.83, -0.56], "Y104": [2.65, -0.17, 11.25]}}]}